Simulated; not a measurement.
{"formula": "AgCuCr2O4", "space_group": "P-6m2", "property": "effective masses", "method": {"name": "r²SCAN+U without spin–orbit coupling or phonons, as the bare bands' conductivity masses, averaged over each edge's carriers at 300 K", "program": "The DFT code and BoltzTraP2 26.3.1"}, "notes": ["A carrier's mass is the harmonic mean over directions.", "The distance to the next band is the least at one k-point, among the states within 0.1 eV of the edge.", "The masses are averaged over magnetic domains.", "The moments are held in their order, which a real crystal may have lost at 300 K. Another order, even of nearly the same energy, can halve or double a heavy mass.", "Values are capped at 50 mₑ. A heavier mass is only rough, and the interpolation's noise can make it far too light.", "The magnetic cell is 4 times as large as the crystal's primitive cell. That folds the bands, so the next band can be the same one, brought from another wavevector.", "These masses can depend strongly on the U, and with the same U two codes differed by a quarter in one of our tests. Real carriers in such a crystal may hop as small polarons, which are left out.", "The remaining notes are on the crystal's structure and ground state.", "In our tests on oxides, the gap in r²SCAN with a U missed measured ones by 0.5 eV on average, and was about as often too wide as too narrow.", "r²SCAN+U can choose the wrong magnetic order, or give one to a crystal that really has none."], "caution": "Some of these results are doubtful; see the notes after them.", "structure": {"cell": {"a": 2.978, "c": 11.902}, "sites": [["Ag", "1a", 0, 0, 0], ["Cu", "1d", "1/3", "2/3", 0.5], ["Cr", "2i", "2/3", "1/3", 0.2608], ["O", "2g", 0, 0, 0.1763], ["O", "2h", "1/3", "2/3", 0.3457]], "relaxed_in": "r²SCAN+U (U = 1 eV on Cr)", "starting_structure": "a calculated one from the Open Quantum Materials Database"}, "values": {"electron_mass_mₑ": 3.0, "electron_masses_by_direction_mₑ": {"in the ab plane": 2.5, "along c": 4.9}, "electron_density_of_states_mass_mₑ": 6.0, "effective_density_of_conduction_states_at_300_K_per_cm3": 3.7e+20, "distance_to_the_next_conduction_band_of_its_spin_eV": 0.0, "hole_mass_mₑ": 3.4, "hole_masses_by_direction_mₑ": {"in the ab plane": 2.2, "along c": "over 50"}, "hole_density_of_states_mass_mₑ": 18, "effective_density_of_valence_states_at_300_K_per_cm3": 1.9e+21, "distance_to_the_next_valence_band_of_its_spin_eV": 0.0}, "ground_state": {"method": "r²SCAN+U", "program": "dft", "energy_above_hull_meV_per_atom": 0, "magnetic_order": "antiferromagnetic"}, "notes_on_the_results": {"notes": ["Holes: 2.25 mₑ in the ab plane and over 280 along c, with a harmonic mean of 3.36. Their density-of-states mass, with all bands and valleys, is 17.8 mₑ. Two bands of one spin meet at the edge, to within 5 meV.", "The remaining notes are on the crystal's structure and ground state.", "In its magnetic order, a distortion strains the crystal by up to 0.3% and shifts atoms by up to 0.01 Å, which is averaged out in the structure that is given."], "on_the_method": {"known_error": "We have no test on magnets or on bands as narrow as its electrons' and holes', whose masses depend strongly on the functional and the U, and whose real carriers often hop as small polarons."}}, "run_times": {"this_property": ["r²SCAN+U single point with band energies, 9 runs (32 atoms, 192 k-points, spin-polarised): from 78 s (bands at 2 k-points) to 4.8 min (bands at 258 k-points) on 16 vCPUs (AMD EPYC), summing to 30 min.", "BoltzTraP2, band interpolation and Boltzmann transport (32 atoms, 14 bands, 748 irreducible k-points): 22 s on 4 vCPUs (AMD EPYC).", "Together these used 7.9 vCPU-hours."]}}